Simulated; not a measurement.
{"formula": "AuSb", "space_group": "Cmcm", "property": "electric field gradients and quadrupole couplings", "method": {"name": "r²SCAN+rVV10", "program": "dft", "known_error": "These runs use's own PAW data, which differ from the ground state's."}, "notes": ["The gradients are for atoms at rest. Vzz is the tensor's principal value of largest size. A coupling is the size of eQVzz/h, for the isotope's tabulated quadrupole moment Q (Stone, IAEA, INDC(NDS)-0833, 2021).", "Spin–orbit coupling is left out, which can move the gradients at and beside Au and Sb. In our tests it moved some heavy elements' by next to nothing, and Bi's in Bi₂Se₃ by over half."], "caution": "Some of these results are doubtful; see the notes after them.", "structure": {"cell": {"a": 5.491, "b": 7.608, "c": 4.545}, "sites": [["Au", "4c", 0, 0.1062, 0.25], ["Sb", "4c", 0, 0.6948, 0.25]], "relaxed_in": "r²SCAN+rVV10", "starting_structure": "a calculated one from the Alexandria database"}, "values": {"sites": {"Au": {"Vzz_1e21_V_per_m2": -14.2, "asymmetry": 0.74, "Vzz_axis": "along c", "isotope": "197Au", "quadrupole_coupling_size_MHz": 188, "highest_NQR_line_MHz": 102}, "Sb": {"Vzz_1e21_V_per_m2": -9.08, "asymmetry": 0.65, "isotope": "121Sb", "quadrupole_coupling_size_MHz": 119, "highest_NQR_line_MHz": 33.4}}}, "ground_state": {"method": "r²SCAN+rVV10", "program": "dft", "energy_above_hull_meV_per_atom": 58, "magnetic_order": "none"}, "notes_on_the_results": {"notes": ["By Löwdin's projections in the DFT code, Au's d orbitals hold 9.61 electrons, and dxy + dx²−y² − (dxz + dyz)/2 − dz² is +0.04, with z along the axis of Vzz. These counts move charge from anions to cations, so they compare only between sites with like neighbours, and to about 0.03 electron. A positive imbalance makes Vzz more positive, but uneven p orbitals, which aren't counted, often outweigh it.", "The gradient at Au is less sure than the known error says. Those of linear gold(I) were 11 to 38% too small, and those of square-planar gold(III) up to 1.9 mm/s off, most of all where the measured one is near zero.", "At Sb, a coarser mesh of k-points may change the gradient by up to a quarter, or by 0.04 × 10²¹ V/m² where it is small.", "The remaining notes are on the crystal's structure and ground state.", "Another structure of this formula, one from Alexandria in space group Fm-3m, lies 26 meV per atom below the crystal."]}, "run_times": {"this_property": ["r²SCAN+rVV10 single point with electric field gradients (4 atoms, 10,800 k-points): 36 s on 16 vCPUs (Intel Xeon).", "r²SCAN+rVV10 single point with electric field gradients on a coarser k-mesh as a check (4 atoms, 4,050 k-points): 86 s on 4 vCPUs (Intel Xeon).", "r²SCAN+rVV10 single point (4 atoms, 2,352 k-points): 20 s on 16 vCPUs (Intel Xeon).", "Together these used 21 vCPU-minutes."]}}